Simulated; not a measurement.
{"formula": "CrP3O9", "space_group": "P2_1/c", "property": "dielectric response", "method": {"name": "r²SCAN+U (U = 1 eV on Cr) finite displacements for the vibrations and the Born charges, by forces and Berry phases, and HSE06 perturbation theory for the electronic permittivity, at 0 K, in its magnetic order", "program": "dft", "known_error": "In our tests of this method on magnetic insulators in which HSE06 gave a value, most of them with a U, the electronic permittivity was typically 5% from the measured one (12 crystals, whose mean errors reached 10%), and the static one typically 7% (15, many measured at room temperature, whose mean errors reached 21%)."}, "notes": ["Perturbation theory here doesn't take r²SCAN with spin, so the electronic permittivity is HSE06's, on the same structure.", "The indices and the reflectance, at normal incidence, hold well below the gap and above the vibrations, and the polarisability is by Clausius and Mossotti's relation. A single permittivity is a mean over directions, and the single index and the reflectance follow from the mean electronic permittivity. The principal indices are listed lowest first, and the birefringence is their spread.", "Tensors have x along a and y in the plane of a and b, and a Born tensor is that of the atom at its site's listed position, with a row for each direction of the field. An element's sites are numbered in the structure's order.", "The listed frequencies are harmonic, at Γ and transverse, with each degenerate set given once. Stability away from Γ wasn't calculated.", "The remaining notes are on the crystal's structure and ground state.", "In our tests on oxides, the gap in r²SCAN with a U missed measured ones by 0.5 eV on average, and was about as often too wide as too narrow.", "r²SCAN+U can choose the wrong magnetic order, or give one to a crystal that really has none."], "caution": "The crystal's structure or ground state is in some doubt; see the notes after the results.", "values": {"static_permittivity": 4.39, "electronic_permittivity": 2.38, "ionic_permittivity": 2.0, "refractive_index": 1.54, "principal_refractive_indices": [1.535, 1.536, 1.56], "birefringence": 0.026, "reflectance_below_the_gap": 0.046, "electronic_polarisability_Å3_per_formula_unit": 14.4, "static_permittivity_tensor": [[4.3, 0, -0.04], [0, 4.3, 0], [-0.04, 0, 4.55]], "electronic_permittivity_tensor": [[2.4, 0, -0.04], [0, 2.36, 0], [-0.04, 0, 2.39]], "born_charges_e": [{"site": "Cr", "mean": 3.46, "tensor": [[3.72, 0.34, -0.38], [0.45, 3.38, -0.23], [-0.23, 0.2, 3.27]]}, {"site": "P1", "mean": 3.82, "tensor": [[3.26, 0.03, 0.16], [-0.06, 4.05, 0.81], [-0.23, -0.36, 4.15]]}, {"site": "P2", "mean": 3.98, "tensor": [[3.22, -0.31, -0.11], [-0.12, 4.09, -0.67], [-0.19, 0.47, 4.61]]}, {"site": "P3", "mean": 3.72, "tensor": [[4.82, 0.47, 0.25], [0.39, 3.14, 0.07], [0.29, 0.31, 3.22]]}, {"site": "O1", "mean": -1.56, "tensor": [[-1.44, -0.77, -0.28], [-0.77, -2.13, -0.4], [-0.21, -0.21, -1.11]]}, {"site": "O2", "mean": -1.62, "tensor": [[-1.45, -0.11, 0.84], [-0.15, -0.96, 0.37], [0.88, 0.19, -2.44]]}, {"site": "O3", "mean": -1.91, "tensor": [[-0.78, 0.16, 0.26], [0.15, -2.06, -1.24], [0.32, -1.24, -2.9]]}, {"site": "O4", "mean": -1.58, "tensor": [[-0.86, -0.22, 0.25], [-0.26, -1.53, 0.5], [0.37, 0.86, -2.35]]}, {"site": "O5", "mean": -1.69, "tensor": [[-0.8, 0.24, -0.01], [0.09, -2.89, 0.95], [0.1, 0.66, -1.39]]}, {"site": "O6", "mean": -1.58, "tensor": [[-2.92, 0.32, -0.48], [0.21, -0.95, 0.07], [-0.45, 0.12, -0.88]]}, {"site": "O7", "mean": -1.69, "tensor": [[-1.88, -1.1, -0.11], [-0.96, -2.33, 0.16], [-0.16, -0.05, -0.87]]}, {"site": "O8", "mean": -1.61, "tensor": [[-2.98, 0.24, 0.54], [0.24, -0.79, 0.01], [0.43, 0.02, -1.06]]}, {"site": "O9", "mean": -1.72, "tensor": [[-1.92, 0.39, -0.93], [0.42, -1.0, 0.63], [-0.92, 0.47, -2.25]]}], "infrared_active_frequencies_cm-1": [56, 67, 99, 101, 126, 157, 169, 174, 183, 208, 210, 229, 232, 237, 244, 255, 256, 258, 278, 283, 296, 307, 319, 325, 333, 342, 349, 351, 357, 368, 376, 383, 386, 397, 398, 467, 472, 484, 489, 501, 503, 523, 532, 553, 554, 559, 560, 572, 583, 639, 643, 700, 704, 723, 725, 791, 794, 958, 965, 986, 1024, 1069, 1072, 1093, 1093, 1155, 1156, 1171, 1174, 1228, 1231, 1231, 1252, 1301, 1324], "permittivity_that_each_adds": [0.01, 0.03, 0.0, 0.0, 0.01, 0.0, 0.01, 0.0, 0.0, 0.0, 0.0, 0.01, 0.01, 0.01, 0.02, 0.01, 0.0, 0.0, 0.0, 0.01, 0.0, 0.01, 0.07, 0.02, 0.05, 0.0, 0.01, 0.01, 0.13, 0.03, 0.08, 0.09, 0.0, 0.01, 0.04, 0.1, 0.0, 0.07, 0.09, 0.04, 0.01, 0.06, 0.1, 0.05, 0.03, 0.0, 0.01, 0.02, 0.04, 0.0, 0.0, 0.0, 0.0, 0.0, 0.0, 0.01, 0.02, 0.07, 0.16, 0.05, 0.09, 0.03, 0.01, 0.0, 0.0, 0.01, 0.0, 0.0, 0.02, 0.06, 0.01, 0.08, 0.03, 0.01, 0.0], "other_optical_frequencies_cm-1": [73, 78, 88, 90, 100, 108, 108, 115, 143, 145, 170, 172, 208, 215, 221, 223, 227, 238, 251, 255, 276, 278, 290, 294, 307, 327, 328, 331, 343, 344, 350, 355, 362, 374, 398, 406, 410, 415, 442, 448, 484, 484, 492, 504, 539, 540, 546, 557, 558, 570, 598, 604, 628, 633, 719, 720, 752, 752, 768, 770, 901, 901, 1032, 1038, 1055, 1073, 1110, 1111, 1125, 1126, 1199, 1204, 1218, 1222, 1233, 1233, 1260, 1331], "highest_polar_longitudinal_frequency_cm-1": 1342}, "structure": {"cell": {"a": 6.249, "b": 15.288, "c": 8.342, "beta": 105.94}, "sites": [["Cr", "4e", 0.1181, 0.1371, 0.376], ["P", "4e", 0.1498, 0.0444, 0.7208], ["P", "4e", 0.2067, 0.1609, 0.0161], ["P", "4e", 0.4126, 0.6127, 0.208], ["O", "4e", 0.0531, 0.0111, 0.3397], ["O", "4e", 0.0666, 0.1533, 0.1339], ["O", "4e", 0.1621, 0.0744, 0.9051], ["O", "4e", 0.1729, 0.1221, 0.6193], ["O", "4e", 0.183, 0.2377, 0.9047], ["O", "4e", 0.1976, 0.6595, 0.1442], ["O", "4e", 0.3698, 0.5138, 0.2536], ["O", "4e", 0.4339, 0.1124, 0.4002], ["O", "4e", 0.4648, 0.1518, 0.113]], "relaxed_in": "r²SCAN+U (U = 1 eV on Cr)", "starting_structure": "a measured one from the Crystallography Open Database"}, "ground_state": {"method": "r²SCAN+U", "program": "dft", "energy_above_hull_meV_per_atom": 0, "magnetic_order": "antiferromagnetic", "kind_of_order_is_decided_in_this_method": false}, "notes_on_the_results": {"notes": ["Of the 2.00 that the ions add to the mean permittivity, 0.16 comes from the vibration at 965 cm⁻¹ (kinetic energy 81% O and 19% P). The lowest vibration that adds 0.1 or more is at 357 cm⁻¹ (51% O, 37% Cr and 12% P), and adds 0.13. The polar vibrations' mean frequency, weighted by what each adds and taken over inverse squares, is 480 cm⁻¹. That leaves out those under 237 cm⁻¹, which together add only 0.09.", "The lowest optical vibration's kinetic energy is 59% O, 26% P and 15% Cr, and the highest one's 59% O and 41% P.", "The structure's symmetry forbids piezoelectricity.", "For comparison, the crystal was relaxed again and calculated wholly in PBEsol, with a U of 2.8 eV on Cr. Its volume there is 0.4% larger. That gives a mean electronic permittivity of 2.63 and a static one of 4.71, with the lowest vibration at 54 cm⁻¹. That relaxation, and any run in PBEsol with phonons or Berry phases, count in this record's times, but not in its values.", "The remaining notes are on the crystal's structure and ground state.", "The magnetic order is undecided, since the lowest states are too close to rank with confidence.", "The gap depends on the order: in r²SCAN+U and on the same k-points, another state, with a net moment of 3.0 μB per formula unit, has a gap that is 0.07 eV narrower."]}, "run_times": {"this_property": ["r²SCAN+U finite-difference Γ-point phonons with their ground state (52 atoms, 12 k-points, spin-polarised): 2.4 h on 16 vCPUs (AMD EPYC).", "r²SCAN+U single point with Berry-phase polarisation, 79 runs (52 atoms, 24 k-points, spin-polarised): 3.4 to 8.2 min each on 16 vCPUs (AMD EPYC), summing to 7.5 h.", "HSE06 single point (52 atoms, 6 k-points, spin-polarised): 95 s on 16 vCPUs (AMD EPYC).", "HSE06 DFPT permittivity and Born charges with their ground state (52 atoms, 6 k-points, spin-polarised): 52 min on 32 vCPUs (AMD EPYC).", "PBEsol+U single point, 2 runs (52 atoms, spin-polarised): 16 s (12 k-points) and 49 s (60 k-points) on 16 vCPUs (AMD EPYC).", "PBEsol+U relaxation (52 atoms, 12 k-points, spin-polarised, 5 steps): 42 s on 16 vCPUs (AMD EPYC).", "PBEsol+U single point with band energies, 2 runs (52 atoms, 60 k-points, spin-polarised): 96 s (bands at 46 k-points) and 2.4 min (bands at 112 k-points) on 16 vCPUs (AMD EPYC).", "PBEsol+U DFPT Γ-point phonons, permittivity and Born charges with their ground state (52 atoms, 12 k-points, 16-point k-mesh for the field's response in a reduced basis, spin-polarised): 2.3 h on 16 vCPUs (AMD EPYC).", "Together these used 225 vCPU-hours."]}}